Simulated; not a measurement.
{"formula": "NiPd2Cu6", "space_group": "C2/m", "property": "Bader charges", "method": {"name": "r²SCAN, with Bader's analysis of the density", "program": "our DFT code", "known_error": "In our tests on over 100 crystals, our DFT code's and VASP's mean charges of an element differed by 0.01 e in the median, and by about 0.3 e at most, in perchlorates, where our DFT code's match a calculation with all the electrons."}, "notes": ["A Bader charge is not an oxidation state: in a salt it's usually smaller, and in an alloy it also counts how the atoms share the space.", "Our own script averages the atoms' charges, and gives any maximum of the density on a bond between two like atoms of a non-metal or metalloid to those atoms.", "Electrons between the atoms, as in an electride, count as an atom's unless the density has a maximum there.", "The remaining notes are on the crystal's structure and ground state.", "r²SCAN can give a metal moments that are too large, or that the real one lacks, and can choose the wrong order."], "structure": {"cell": {"a": 10.94, "b": 3.628, "c": 5.817, "beta": 108.38}, "sites": [["Ni", "2a", 0, 0, 0], ["Pd", "4i", 0.4429, 0, 0.6726], ["Cu", "4i", 0.1159, 0, 0.6763], ["Cu", "4i", 0.2236, 0, 0.3271], ["Cu", "4i", 0.3309, 0, 0.0014]], "relaxed_in": "r²SCAN", "starting_structure": "a calculated one from the Alexandria database"}, "values": {"mean_charges_e": {"Ni": 0.12, "Pd": -0.37, "Cu": 0.1}, "mean_basin_volumes_Å3": {"Ni": 11.2, "Pd": 15.4, "Cu": 11.3}}, "ground_state": {"method": "r²SCAN", "program": "our DFT code", "energy_above_hull_meV_per_atom": 45, "magnetic_order": "antiferromagnetic"}, "run_times": {"this_property": ["Our DFT code, r²SCAN single point with Bader charges (18 atoms, 486 k-points, spin-polarised): 3.0 min on 16 vCPUs (AMD EPYC)."]}}